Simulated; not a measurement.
{"material": "amorphous Sb₂₀Ge₁₆Se₆₄", "nominal_atomic_percent": {"Ge": 16.0, "Sb": 20.0, "Se": 64.0}, "how_its_cells_were_made": "A learned potential (a NEP) cooled 6 melts of about 100 atoms (starting temperature 1200 K) at 0.7 K/ps, under 0.3 GPa, and another, PET-MAD, annealed them. VASP, in r²SCAN+rVV10 without spin, then relaxed each glass's atoms and volume at 0 K. The melts were cooled under a load, which was chosen to bring six trial glasses near their measured densities. So fast a quench leaves more disorder than a real glass has, and the composition may really crystallise or unmix.", "cell": "Number 1 of 6. One cell's values scatter about the glass's.", "atoms_in_the_cell": {"Ge": 16, "Sb": 20, "Se": 64}, "structure": {"method": "A learned potential's quench, last relaxed in r²SCAN+rVV10 by our DFT code.", "cubic_cell_side_angstrom": 14.556, "positions_angstrom": {"Ge": [[1.14, 0.74, 13.06], [7.01, 10.68, 10.66], [9.3, 7.4, 5.98], [13.48, 6.6, 9.59], [0.71, 0.04, 5.5], [9.68, 4.7, 12.06], [4.21, 11.21, 9.34], [4.48, 11.13, 1.08], [7.11, 1.09, 3.52], [10.83, 11.49, 1.51], [1.61, 12.28, 7.96], [1.35, 7.39, 3.99], [11.31, 14.18, 8.55], [5.01, 2.83, 8.53], [13.02, 5.46, 3.41], [6.78, 3.57, 11.54]], "Sb": [[6.51, 3.6, 1.15], [10.6, 0.67, 1.67], [11.86, 12.1, 5.06], [2.04, 5.11, 7.54], [5.29, 6.69, 13.12], [12.57, 8.5, 0.95], [9.49, 8.3, 11.52], [2.67, 5.42, 1.31], [0.91, 10.88, 4.45], [11.77, 9.25, 8.3], [5.98, 8.43, 6.27], [10.3, 2.84, 8.91], [1.74, 5.61, 11.31], [12.33, 0.63, 12.67], [2.01, 11.81, 13.4], [7.15, 0.23, 6.76], [7.74, 4.48, 4.8], [14.26, 2.27, 2.71], [10.38, 11.87, 11.26], [7.18, 10.26, 3.02]], "Se": [[12.21, 3.31, 3.99], [14.21, 4.51, 8.85], [4.33, 10.59, 13.34], [10.5, 13.26, 14.48], [11.63, 2.38, 14.54], [8.68, 4.45, 2.37], [8.46, 2.93, 13.11], [3.07, 14.08, 12.61], [4.71, 4.29, 12.37], [8.74, 1.79, 5.16], [14.06, 6.58, 5.24], [5.72, 12.67, 10.46], [5.42, 2.78, 3.43], [10.09, 6.58, 13.44], [6.22, 1.68, 10.25], [3.81, 11.89, 7.09], [1.56, 2.92, 13.86], [11.35, 6.93, 2.6], [13.07, 10.92, 1.93], [4.87, 1.39, 6.67], [14.24, 8.46, 8.35], [2.76, 3.13, 9.1], [7.97, 0.82, 1.32], [0.87, 8.16, 1.84], [4.75, 5.39, 6.3], [1.94, 11.19, 10.05], [10.11, 5.19, 5.82], [2.82, 7.39, 12.96], [9.46, 0.48, 9.76], [6.39, 13.66, 4.53], [11.69, 9.68, 11.78], [3.06, 2.78, 1.19], [7.93, 7.77, 7.87], [2.33, 13.09, 4.58], [5.39, 9.15, 9.71], [9.82, 12.47, 3.43], [14.32, 11.3, 6.79], [14.09, 13.98, 14.22], [10.18, 12.99, 6.82], [4.82, 9.23, 2.42], [8.94, 10.88, 9.28], [12.53, 12.65, 9.9], [5.42, 6.09, 1.2], [2.39, 12.22, 1.38], [6.41, 12.37, 1.57], [9.94, 9.45, 0.82], [2.92, 5.59, 3.86], [2.61, 6.97, 9.26], [12.4, 1.63, 7.94], [14.36, 1.69, 11.36], [8.02, 5.3, 10.46], [14.05, 6.86, 11.88], [7.88, 10.12, 12.78], [11.58, 3.75, 11.02], [11.12, 6.84, 9.18], [6.22, 4.8, 8.04], [6.91, 10.8, 5.6], [1.32, 2.23, 4.84], [14.41, 4.69, 1.64], [0.94, 0.0, 7.9], [7.54, 7.39, 4.31], [2.43, 9.0, 5.39], [13.07, 14.4, 4.55], [11.07, 8.92, 5.71]]}}, "density": {"method": "The volume that VASP's r²SCAN+rVV10 gave after the learned potential's quench.", "known_error": "It was about 4% under the measured density in 32 chalcogenide glasses and films.", "g_per_cm3": 4.66}, "thermal_conductivity": {"method": "Calculated by the harmonic theory of Allen and Feldman, in r²SCAN+rVV10 without spin, by our plane-wave PAW DFT code. That relaxed the cell's atoms again at its volume, to 0.003 eV/Å, and found its force constants by perturbation theory, at 300 eV and Γ. They were interpolated to 4×4×4 wavevectors, with the long-ranged forces of the Born charges. A mode's diffusivity sums its couplings to the others by the heat flux, and we gave that sum's delta function a Gaussian's standard deviation of 0.37 meV, which is four spacings of the lower half of the modes. The modes have Bose–Einstein statistics, and the structure is frozen at every temperature. Anharmonicity, the long free paths of sound waves, any electrons' heat and a film's interfaces are left out.", "known_error": "It usually reads low, and it failed its check on changes. For about 35 chalcogenide glasses and films at room temperature, it gave a median of about 0.75 of the measured value, and 0.6 to 1.15 for eight in ten. Most bulk selenides read about 0.7, as did Ge₂Sb₂Te₅, the best-measured film, while one laboratory's films and two Te-rich glasses mostly read high. It followed the changes among bulk Ge–Ga–Se glasses, but among like tellurides it did worse than assuming none. Other temperatures are unchecked, and many such glasses soften or crystallise below 600 K.", "cautions": ["Some of these results are doubtful; see the notes after them."], "at_300_k_w_per_m_k": 0.15, "along_x_y_and_z_at_300_k_w_per_m_k": [0.155, 0.165, 0.131], "by_temperature_w_per_m_k": {"100 K": 0.135, "150 K": 0.144, "200 K": 0.147, "250 K": 0.149, "300 K": 0.15, "400 K": 0.151, "500 K": 0.152, "600 K": 0.152}, "notes_on_the_results": {"cautions": ["In this cell, some interpolated modes away from Γ are imaginary, and are left out."]}}, "dielectric_response": {"method": "Perturbation theory in r²SCAN+rVV10 by our DFT code, on one shifted k-point, with the ions' part from the harmonic modes at Γ. One soft mode can dominate that part in a cell.", "known_error": "These weren't checked against measurements, and defect levels in a quenched cell's gap can inflate them. In 99 chalcogenide cells the electronic constant was a median 6% above that of a method in VASP, and the static one 9%.", "electronic_dielectric_constant": 7.76, "static_dielectric_constant": 14.8, "mean_born_charges_e": {"Ge": 2.51, "Sb": 2.88, "Se": -1.53}}, "run_times": ["r²SCAN+rVV10 relaxation, perturbation theory with a field and Allen–Feldman sums in our DFT code (100 atoms): 874 s on 16 vCPUs (AMD EPYC)."]}